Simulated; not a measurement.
{"formula": "RbThTcN4", "space_group": "P2_1/m", "property": "band gap", "method": {"name": "HSE06, without phonons or spin–orbit coupling, but for the values that name the coupling", "program": "dft", "known_error": "In our tests on 150 semiconductors to which it gave 1 to 4 eV, HSE06 missed the measured gap by 0.3 eV on average, and was up to about 1 eV too narrow in ionic ones."}, "notes": ["HSE06's band edges were sought on its k-mesh, at points where the ground state's bands lie at or near their edges, and where its own levels pointed to a narrower gap. So a place that symmetry doesn't fix is usually taken from those bands, and is only rough.", "The change that spin–orbit coupling makes to the gap is from HSE06 made self-consistent with it.", "Coordinates of k are in the reciprocal axes of the conventional cell.", "The remaining notes are on the crystal's structure and ground state.", "One of its competing phases is an azide, and r²SCAN makes azides too stable beside N₂. So an azide can seem stable though the real one would release energy by giving off N₂."], "structure": {"cell": {"a": 6.193, "b": 5.889, "c": 7.929, "beta": 105.04}, "sites": [["Rb", "2e", 0.2162, 0.25, 0.4257], ["Th", "2e", 0.2794, 0.25, 0.9394], ["Tc", "2e", 0.7508, 0.25, 0.8452], ["N", "2e", 0.9358, 0.25, 0.7057], ["N", "2e", 0.9406, 0.25, 0.0541], ["N", "4f", 0.4416, 0.5129, 0.1688]], "relaxed_in": "r²SCAN", "starting_structure": "a calculated one from the Alexandria database"}, "values": {"band_gap_eV": 3.02, "gap_type": "indirect", "valence_top_at": "near k = (0.1, 0.33, −0.17)", "conduction_bottom_at": "zone-boundary point k = (0.5, 0, 0)", "least_direct_gap_eV": 3.12, "least_direct_gap_at": "near k = (0.43, 0, −0.01)", "band_gap_with_spin_orbit_eV": 2.99, "least_direct_gap_with_spin_orbit_eV": 3.12}, "ground_state": {"method": "r²SCAN", "program": "dft", "energy_above_hull_meV_per_atom": 35, "band_gap_eV": 2.35, "band_gap_with_spin_orbit_eV": 2.32, "magnetic_order": "none"}, "run_times": {"this_property": ["HSE06 single point with band energies, 2 runs (14 atoms): 21 s (36 k-points, bands at 7 k-points) and 24 s (18 k-points, bands at 3 k-points) on 16 vCPUs (Intel Xeon).", "HSE06+SOC single point with band energies (14 atoms, 18 k-points, bands at 3 k-points): 2.3 min on 16 vCPUs (Intel Xeon).", "Together these used 49 vCPU-minutes."]}}